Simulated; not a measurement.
{"formula": "LiZnNbO4", "space_group": "P4_322", "property": "the electronic and static permittivities, Born charges and optical vibrations at Γ", "method": {"name": "the dielectric response, starting from the crystal as relaxed in RPBE", "program": "our DFT code", "run_in": "RPBE", "as_run": ["Our DFT code calculated the response to a field and the vibrations at Γ by perturbation theory in RPBE, for the relaxed crystal."], "by_quantity": ["birefringence: RPBE, of the electrons alone, at long wavelengths; in size", "refractive index: RPBE, of the electrons alone, at long wavelengths"], "in_general": "Perturbation theory gives the electronic permittivity and, except in most magnets, the Born charges. Where it can't take the ground state's functional, another stands in. Harmonic vibrations give the ions' part. Against measurements, r²SCAN's electronic permittivity was typically 5% off (HSE06's 2%), at worst 31% high or 66% low, and the top frequency 3%. Across 120 crystals, r²SCAN's static permittivity was typically 4% off below 20, and 21% above. Our DFT code gives the electrons' response and force constants. A repeat uses VASP. Our own scripts take slopes where runs give only forces or Berry phases, impose symmetry and sum rules, find the modes, and apply Gonze and Lee's formulas."}, "notes": ["Our DFT code calculated the response to a field and the vibrations at Γ by perturbation theory in RPBE, for the relaxed crystal."], "values": {"electronic_permittivity": 4.44, "static_permittivity": 19.9, "refractive_index": 2.107, "birefringence": 0.066, "lowest_optical_vibration_at_Γ_in_cm⁻¹": 76, "highest_vibration_at_Γ_without_the_longitudinal_shift_in_cm⁻¹": 766, "highest_vibration_at_Γ_with_the_longitudinal_shift_in_cm⁻¹": 791}, "structure": {"cell": {"a": 6.203, "c": 8.567}, "sites": [["Li", "4a", 0, 0.22, 0], ["Zn", "4c", 0.2596, 0.2596, 0.625], ["Nb", "4b", 0.5, 0.2147, 0], ["O", "8d", 0.0203, 0.2667, 0.2552], ["O", "8d", 0.2671, 0.4839, 0.0192]], "relaxed_in": "RPBE", "starting_structure": "a measured one from the Crystallography Open Database"}, "notes_on_the_results": {"notes": ["Electronic permittivity ε∞, with the ions held: 4.35 in the plane of a and b and 4.63 along c, with a mean of 4.44. Well below the gap and above the vibrations, the mean gives a refractive index of 2.107, and the birefringence is 0.066, with the higher index for a field along c.", "Born charges in e, as means over directions: Li +1.09 (principal values +0.83, +0.90 and +1.55), Zn +2.55 (principal values +2.23, +2.56 and +2.85), Nb +5.53 (principal values +4.76, +5.41 and +6.41), O1 −2.16 (principal values −3.72, −1.54 and −1.21), O2 −2.43 (principal values −3.60, −2.47 and −1.20).", "Static permittivity, with the ions free and the cell held: 16.9 in the plane of a and b and 26.0 along c, with a mean of 19.9. Of the 15.5 that the ions add to the mean, 2.06 comes from the vibration at 209 cm⁻¹ (kinetic energy 48% O, 28% Zn and 15% Nb), 1.80 from that at 179 cm⁻¹ (63% O and 34% Zn) and 1.38 from that at 154 cm⁻¹ (56% Zn, 28% O and 14% Nb). The lowest vibration that adds 0.1 or more is at 78 cm⁻¹ (61% Nb, 18% O and 13% Li), and adds 0.87. The polar vibrations' mean frequency, weighted by what each adds and taken over inverse squares, is 177 cm⁻¹.", "Optical vibrations at Γ, without the longitudinal shift, run from 76 to 766 cm⁻¹, and number 81. The lowest one's kinetic energy is 59% Nb and 31% Zn, and the highest one's 94% O. With the field that a long polar wave brings, the highest frequency in any direction is 791 cm⁻¹, and that vibration's kinetic energy is 87% O."]}, "run_times": {"this_calculation": ["Our DFT code, RPBE DFPT Γ-point phonons, permittivity and Born charges with their ground state (28 atoms, 54 k-points, further k-points of its own for the field's response): 49 s on 16 vCPUs (AMD EPYC)."]}}